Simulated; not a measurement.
{"formula": "MoSe2", "space_group": "P6_3/mmc", "property": "point defect", "of": {"defect": "Mo on Se's site"}, "method": {"name": "r²SCAN+rVV10 supercell at one k-point, searched from several starting structures in PBEsol, corrected for its size, and set against HSE06's band edges, with the energies of the states that are stable or nearly so from a larger supercell of 114 atoms", "program": "VASP 6.6.1, with our DFT code for the band edges and the permittivity, and pydefect 0.10.1 for the correction", "known_error": "This sort of defect wasn't checked systematically, but donors' levels deeper than 0.1 eV were 0.4 eV from measured ones on average, and anion vacancies' 0.6 eV; formation energies were 0.5 eV off for Schottky and Frenkel pairs, nearly all in halides, and a like calculation of neutral oxygen vacancies was 0.8 eV off; those tests had no larger supercell."}, "notes": ["Charges from +2 to −2 were calculated, in a supercell of 54 atoms whose images lie 9.9 Å apart. There, at one mean-value k-point, away from Γ, VASP relaxed 23 defect structures with PBEsol, and then, with r²SCAN+rVV10, the best at each charge that the defect held. A relaxation stops, often at its first step in the second functional, once it is predicted to gain under 4 meV more in the first or 8 meV in the second, and that gain is counted. One that runs out of steps may have up to 50 meV left. The size correction (after Kumagai and Oba) uses a static permittivity of 6.8 to 16.4 by axis.", "Where Mo has a partly filled d or f shell, its levels are less sure, since r²SCAN misplaces such a shell."], "caution": "Some of these results are doubtful; see the notes after them.", "structure": {"cell": {"a": 3.305, "c": 13.092}, "sites": [["Mo", "2c", "1/3", "2/3", 0.25], ["Se", "4f", "1/3", "2/3", 0.6234]], "relaxed_in": "r²SCAN+rVV10", "starting_structure": "a calculated one from the Materials Project"}, "values": {"host_band_gap_eV": 1.39, "stable_charges": null, "transition_levels": [{"charges": "+1/0", "above_valence_band_eV": 0.3, "below_conduction_band_eV": 1.09}, {"charges": "0/-1", "above_valence_band_eV": null, "below_conduction_band_eV": null}], "formation_energy_with_fermi_level_at_valence_band_top_eV": {"+2": 3.53, "+1": 3.33, "0": 3.63, "-1": null, "-2": 7.01}, "formation_energy_with_fermi_level_in_mid_gap_eV": 3.63, "growth_for_these_energies": {"favours_the_defect": "most", "chemical_potentials_from_elements_at_0_K_eV": {"Mo": 0.0, "Se": -1.13}, "in_equilibrium_with": ["elemental Mo"]}, "opposite_growth": {"chemical_potentials_from_elements_at_0_K_eV": {"Mo": -2.27, "Se": 0.0}, "in_equilibrium_with": ["elemental Se"], "adds_to_formation_energy_eV": 3.4}, "unpaired_electrons": {"+1": 1, "0": 2, "-1": 1}, "capture_of_a_carrier": {"charge_before": 1, "captures": "electron", "zero_phonon_line_eV": 1.09, "relaxation_energy_eV": 0.08, "mean_phonon_energy_meV": null, "huang_rhys_factor": null, "classical_barrier_to_nonradiative_capture_eV": null, "emission_peak_if_radiative_eV": 1.01, "emission_width_at_300_K_eV": 0.15}}, "ground_state": {"method": "r²SCAN+rVV10", "program": "our DFT code", "energy_above_hull_meV_per_atom": 0, "magnetic_order": "none"}, "notes_on_the_results": {"notes": ["Aligned by the mean electrostatic potential, HSE06's valence-band top lies 0.22 eV below r²SCAN+rVV10's, and its conduction-band bottom 0.20 eV above r²SCAN+rVV10's, whose gap is 0.98 eV with the supercell's settings. Unless it is said below, a deep level stays put while those edges move, so its depth changes by that edge's shift.", "With r²SCAN+rVV10, VASP also relaxed the states that are stable or nearly so in a larger supercell, of 114 atoms whose images lie 14.4 Å apart, and corrected them likewise. That changed their energies by −0.04 eV at +2, −0.08 eV at +1, −0.12 eV at 0 and −0.16 eV at −1. The results include those changes, while the structures, the relaxation that follows a capture and any other state's energy are the first cell's. Counting from the valence-band top, the first cell alone gave (+1/0) at 0.35 eV; (0/−1) at 1.35 eV. Not all of that is settled. A still larger cell might move the formation energy by up to as much again, either way.", "At a charge of 0, with two unpaired electrons and 60% of the atoms' spin on one Mo, it has 3 Mo at 2.65 to 2.70 Å and 2 Se at 3.21 Å, where Se had 3 Mo at 2.53 Å and 2 Se at 3.31 Å, and lies 0.3 Å off the site. At a charge of −1, with one unpaired electron and 55% of the atoms' spin on one Mo, it has 3 Mo at 2.41 to 2.89 Å and 2 Se at 2.69 Å, where Se had 3 Mo at 2.53 Å, and lies 0.8 Å off the site. At a charge of +1, with one unpaired electron and 61% of the atoms' spin on one Mo, it has 3 Mo at 2.54 to 2.67 Å and 1 Se at 3.08 Å, where Se had 3 Mo at 2.53 Å, and lies 0.4 Å off the site.", "At a charge of +1 the defect can capture an electron from the conduction-band bottom, which frees 1.09 eV. The atoms then move, by 3.4 amu^½ Å in mass-weighted distance, and give 0.08 eV to phonons, so the emission peaks at 1.01 eV. They relax too little within the cell for the phonons' energy to be told from noise, but by a classical estimate the band is 0.15 eV wide at half its height at 300 K. As it came, that energy is 25 meV, for a Huang–Rhys factor of 3.4, which is only for information. The two states' parabolas cross 3.0 eV up, which is the classical barrier to capture without light. Any error in HSE06's gap passes into these energies. With so little relaxation the barrier can't be told from noise either. In our tests in GaN, this method's emission peaks were 0.15 to 0.9 eV too low.", "A separate search, for the crystal's doping limits, found this defect lower in the first supercell, with a formation energy at the valence-band top of 4.71 eV at a charge of −1. So which charges are stable isn't settled, nor is any level or energy that this undercuts.", "These numbers aren't settled, and are only for information. The charges that came out stable are +1, 0 and −1. With the Fermi level at the valence-band top, the formation energy came out at 4.95 eV at a charge of −1. Counted from the valence-band top, the runs put the level (0/−1) at 1.32 eV.", "At a charge of −2, where it isn't stable, the last carriers may be the band's own, which only so small a cell holds near the defect. Each charge's spin was chosen in PBEsol, at a k-point that splits degenerate levels, so a higher one may be the true one. An electron that might trap itself beside it wasn't sought. Only the nearest neighbours are listed, so longer bonds may be left out.", "The remaining notes are on the crystal's structure and ground state.", "At its size, the gap in r²SCAN+rVV10 is typically 20 to 40% too narrow, by our tests, and can be under half the real one."]}, "run_times": {"this_property": ["Our DFT code, r²SCAN single point, 2 runs (6 atoms): 9 s (98 k-points) and 13 s (363 k-points) on 4 vCPUs (Intel Xeon).", "Our DFT code, r²SCAN single point with band energies, 3 runs (6 atoms): from 6 s (243 k-points, bands at 4 k-points) to 12 s (98 k-points, bands at 18 k-points) on 4 vCPUs, summing to 26 s.", "Our DFT code, HSE06 single point with band energies (6 atoms, 128 k-points, bands at 3 k-points): 28 s on 16 vCPUs (AMD EPYC).", "Our DFT code, r²SCAN DFPT Γ-point phonons, permittivity and Born charges with their ground state (6 atoms, 300 k-points, 300-point k-mesh for the density and further k-points of its own for the field's response): 25 s on 16 vCPUs (AMD EPYC).", "pydefect, finite-size charge corrections, 28 runs: 2 to 3 s each on 4 vCPUs, summing to 65 s.", "Its runs, timed or not, include those on the perfect crystal, and any on an element, but not those behind its hull of competing phases."]}}